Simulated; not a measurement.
{"formula": "C10H15AuClOP", "space_group": "P-1", "property": "spin–orbit splittings at the band edges", "method": {"name": "r²SCAN with spin–orbit coupling", "program": "dft", "known_error": "In our tests on 11 semiconductors with no atom heavier than tellurium, r²SCAN's split-off energies were typically 5% under the measured ones (in Carrier and Wei, arXiv:cond-mat/0403409), while its gaps are usually too narrow, and its spin splittings have had only one test against measurement (Sakano et al., arXiv:1205.3005)."}, "notes": ["The bands, and so the gap, were made self-consistent with spin–orbit coupling, with no atom moved.", "The crystal has an inversion, which with time reversal keeps every level twofold, so no band's spins are split.", "Coordinates of k are in the reciprocal axes of the conventional cell.", "The remaining notes are on the crystal's structure and ground state.", "In a crystal of molecules, the gap in r²SCAN+rVV10 was typically 35 to 45% narrower than by G₀W₀ in our tests."], "values": {"r²SCAN_gap_without_the_coupling_eV": 3.89, "r²SCAN_gap_with_the_coupling_eV": 3.83, "valence_top_at": "near k = (0.33, −0.33, 0)", "conduction_bottom_at": "near k = (−0.13, 0.08, 0.37)", "valence_spin_splitting_meV": 0, "valence_spin_splitting_coefficient_α_eV_Å": 0, "conduction_spin_splitting_meV": 0, "conduction_spin_splitting_coefficient_α_eV_Å": 0}, "structure": {"cell": {"a": 6.242, "b": 9.772, "c": 9.784, "alpha": 94.86, "beta": 91.6, "gamma": 105.41}, "sites": [["Au", "2i", 0.2142, 0.0369, 0.1288], ["H", "2i", 0.0422, 0.7677, 0.253], ["H", "2i", 0.0004, 0.4827, 0.2996], ["H", "2i", 0.0451, 0.3938, 0.049], ["H", "2i", 0.119, 0.7483, 0.4993], ["H", "2i", 0.206, 0.8195, 0.842], ["H", "2i", 0.2104, 0.4885, 0.4277], ["H", "2i", 0.2649, 0.6067, 0.2979], ["H", "2i", 0.2864, 0.3399, 0.0067], ["H", "2i", 0.2888, 0.1573, 0.8205], ["H", "2i", 0.3063, 0.5221, 0.0555], ["H", "2i", 0.3975, 0.4728, 0.7652], ["H", "2i", 0.4168, 0.6552, 0.8092], ["H", "2i", 0.4436, 0.5926, 0.6368], ["H", "2i", 0.4787, 0.1331, 0.4036], ["H", "2i", 0.4487, 0.8883, 0.3499], ["C", "2i", 0.0278, 0.2213, 0.5334], ["C", "2i", 0.0704, 0.2096, 0.6714], ["C", "2i", 0.1743, 0.1932, 0.4363], ["C", "2i", 0.1788, 0.4983, 0.319], ["C", "2i", 0.2224, 0.4127, 0.0749], ["C", "2i", 0.2572, 0.1688, 0.7131], ["C", "2i", 0.2674, 0.3941, 0.226], ["C", "2i", 0.364, 0.1545, 0.4788], ["C", "2i", 0.4048, 0.1424, 0.6169], ["C", "2i", 0.4829, 0.5814, 0.7441], ["P", "2i", 0.1219, 0.2092, 0.2572], ["O", "2i", 0.1378, 0.7994, 0.7473], ["Cl", "2i", 0.3175, 0.8342, 0.0383]], "relaxed_in": "r²SCAN+rVV10", "starting_structure": "a measured one from the Crystallography Open Database"}, "ground_state": {"method": "r²SCAN+rVV10", "program": "dft", "energy_above_hull_meV_per_atom": 91, "magnetic_order": "none"}, "notes_on_the_results": {"notes": ["Without the coupling, neither edge is a threefold level that lies clear of the other bands, so no split-off energy is given.", "The remaining notes are on the crystal's structure and ground state.", "Its volume ends 6% smaller than in the measured structure from which it began. The calculation leaves out thermal and zero-point expansion."]}, "run_times": {"this_property": ["r²SCAN single point, 2 runs (58 atoms): 11 s (16 k-points) and 29 s (72 k-points) on 16 vCPUs (Intel Xeon).", "r²SCAN single point with band energies, 2 runs (58 atoms, 16 k-points): 30 s (bands at 54 k-points) and 40 s (bands at 85 k-points) on 16 vCPUs (Intel Xeon).", "r²SCAN+SOC single point with band energies (58 atoms, 16 k-points, with a search for the band edges over many further k-points): 96 s on 16 vCPUs (Intel Xeon).", "Together these used 55 vCPU-minutes."]}}